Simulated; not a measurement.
{"formula": "Fe3(PO4)2·8H2O", "space_group": "C2/m", "property": "relaxed structure and formation energy", "method": {"name": "r²SCAN+U+rVV10 (U = 2.5 eV on Fe)", "program": "dft", "known_error": "On oxides and halides with a U in our tests, it missed measured formation enthalpies by 0.03 eV per atom and volumes by 2% on average. Its competing phases and elements may have used any of our builds. Put on one zero, their energies agreed within 0.13 meV per atom in nine of ten, but about one magnetic run in fifty ended in another state."}, "notes": ["A learned potential took the relaxation's first steps, and DFT finished it. No distortion of lower symmetry was looked for, except any that an order of spins or orbitals brings, so the crystal may be unstable against one.", "The hull is built from a list of measured and predicted phases of these elements, in the same method. Most of those were relaxed by a learned potential and then loosely by DFT, which in a few left the potential's cell as it was.", "The energies of the metals with a U, and of O₂, F₂ and Cl₂, each have a shift that is fitted to measured formation enthalpies.", "The formation energy leaves out zero-point energy, which matters with so much hydrogen.", "A label such as Fe1 counts that element's sites, in the structure's order.", "The formation energy is relative to Fe's fitted energy, H₂ molecules, black P (measured enthalpies usually start from red P or else from white P, which lies higher) and O₂'s fitted energy.", "Our list of phases has no other structure of this formula, so none was compared.", "In our tests on oxides, the gap in r²SCAN with a U missed measured ones by 0.5 eV on average, and was about as often too wide as too narrow.", "r²SCAN+U+rVV10 can choose the wrong magnetic order, or give one to a crystal that really has none."], "caution": "Some of these results are doubtful; see the notes after them.", "values": {"formation_energy_eV_per_atom": -1.473, "energy_above_hull_meV_per_atom": 0, "band_gap_eV": 3.26, "gap_is_direct": false, "least_direct_gap_eV": 3.28, "density_g_per_cm3": 2.79, "volume_Å3_per_atom": 8.06, "magnetic_order": "ferrimagnetic", "kind_of_order_is_decided_in_this_method": false, "net_moment_μB_per_formula_unit": 4.0, "dimensions_of_bonding": 2, "is_polar": false, "nearest_neighbours_Å": {"H–O": 0.98, "P–O": 1.53, "Fe–O": 2.03}, "neighbours": {"Fe1 and Fe2": "6 O at 2.03 to 2.21 Å [FeO₆ octahedron, angles 86 to 94°]", "H1, H3 and H4": "1 O at 0.98 to 0.99 Å, facing 1 O at 1.79 to 1.90 Å (O–H···O 155 to 167°)", "H2": "1 O at 0.99 Å, facing 1 O at 1.74 Å (O–H···O 167°)", "P": "4 O (1 at 1.53, 2 at 1.55 and 1 at 1.57 Å)", "O1 and O5": "1 P at 1.55 to 1.57 Å and 1 Fe at 2.03 to 2.09 Å (P–O–Fe 125 to 126°)", "O2": "1 P at 1.53 Å and 2 Fe at 2.15 Å", "O3 and O4": "2 H at 0.98 to 0.99 Å (105 to 108° apart) and 1 Fe at 2.14 to 2.21 Å"}, "shortest_distances_of_other_pairs_Å": {"Fe–Fe": 2.98}, "lowest_mixture_of_other_formulas": [{"formula": "Fe3(PO4)2·4H2O", "space_group": "P2_1/c", "share_of_atoms": 0.676, "formation_energy_eV_per_atom": -1.656, "structure_is_from": "the Materials Project"}, {"formula": "H2O", "space_group": "R-3", "share_of_atoms": 0.324, "formation_energy_eV_per_atom": -1.085, "structure_is_from": "the Materials Project"}], "energy_above_that_mixture_meV_per_atom": -2}, "measured": ["Measured at an unlisted temperature: a = 10.084 Å, b = 13.441 Å, c = 4.721 Å and β = 104.32° (Bartl, Fresenius Zeitschrift für Analytische Chemie, 1989; COD 9012898). The relaxed volume is 3.8% smaller. In the measured cell, the relaxed fractional coordinates put every atom within 0.11 Å of its measured place.", "The measured magnetic order is antiferromagnetic, by neutron diffraction (quoted by Poienar et al., Materials, 2022).", "A real order can be non-collinear, or repeat over a longer distance than any of the few arrangements that are calculated.", "Measured: density 2.7 g/cm³ (vivianite).", "Measured: density 2.68 g/cm³ (vivianite, measured specific gravity).", "Measured: volume 8.38 Å³/atom (diffraction)."], "structure": {"cell": {"a": 10.027, "b": 13.078, "c": 4.693, "beta": 104.25}, "sites": [["Fe", "2a", 0, 0, 0], ["Fe", "4g", 0, 0.3862, 0], ["H", "8j", 0.0399, 0.2137, 0.2894], ["H", "8j", 0.1295, 0.0845, 0.6343], ["H", "8j", 0.1317, 0.2971, 0.49], ["H", "8j", 0.1905, 0.1318, 0.9463], ["P", "4i", 0.3135, 0, 0.3753], ["O", "4i", 0.1563, 0, 0.3676], ["O", "4i", 0.3919, 0, 0.6985], ["O", "8j", 0.103, 0.1196, 0.7984], ["O", "8j", 0.1045, 0.2695, 0.29], ["O", "8j", 0.157, 0.4014, 0.7803]], "relaxed_in": "r²SCAN+U+rVV10 (U = 2.5 eV on Fe)", "before_relaxation": {"source": "a measured one from the Crystallography Open Database", "space_group": "C2/m", "cell": {"a": 10.084, "b": 13.441, "c": 4.721, "beta": 104.32}, "sites": [["Fe", "2a", 0, 0, 0], ["Fe", "4g", 0, 0.3898, 0], ["H", "8j", 0.0482, 0.2182, 0.2907], ["H", "8j", 0.1272, 0.0842, 0.6347], ["H", "8j", 0.1309, 0.3012, 0.4812], ["H", "8j", 0.1893, 0.1287, 0.9396], ["P", "4i", 0.3143, 0, 0.3741], ["O", "4i", 0.1578, 0, 0.3631], ["O", "4i", 0.391, 0, 0.6983], ["O", "8j", 0.1014, 0.117, 0.7993], ["O", "8j", 0.1048, 0.2755, 0.2877], ["O", "8j", 0.1551, 0.4045, 0.7767]]}}, "notes_on_the_results": {"notes": ["Through its 6 O, Fe1 shares corners with 2 P. Through its 6 O, Fe2 shares an edge with 1 Fe, and corners with 4 P. Through its 4 O, P shares corners with 5 Fe.", "The strongest bonds, judged by their lengths, form layers, and the shortest contact between those is H–O at 1.86 Å. Between atoms other than H it is O–O at 2.81 Å.", "The relaxed crystal is itself among the listed phases, one from the Materials Project, and the Materials Project or the COD lists a sample in its space group.", "The magnetic order is undecided, since the lowest states are too close to rank with confidence.", "In rougher runs, whose k-points may differ, another magnetic order lies only 1.8 meV per Fe above the one that is given, and has a gap in r²SCAN+U+rVV10 that is about 0.4 eV narrower.", "Occupations of the d shells' natural orbitals, out of 1 for each spin, with U = 2.5 eV on Fe: Fe1, majority 1.00 × 4, 0.99 and minority 0.99, 0.12, 0.07, 0.03, 0.02; Fe2, majority 1.00 × 3, 0.99 × 2 and minority 0.99, 0.11, 0.08, 0.03 × 2.", "The electrons with a U may settle in several states, and this is the lowest that a search found in this cell.", "The band gap is indirect, from the zone-boundary point k = (1, 0, −0.5) to Γ. Both edges of the gap belong to the majority spin. The least direct gap within one spin lies at Γ. Here k is in the reciprocal axes of the conventional cell."]}, "run_times": {"relaxation_and_ground_state": ["The learned potential PET-OMat, first guess at the structure, which DFT may not use (37 atoms): 11 s on 4 vCPUs (AMD EPYC).", "r²SCAN+U+rVV10 single point, 22 runs: from 6 s (37 atoms, 36 k-points, light settings) to 35 s (74 atoms, 16 k-points, spin-polarised, light settings) on 16 vCPUs, summing to 5.9 min.", "r²SCAN+U+rVV10 search for the lowest filling of the orbitals, 2 runs (37 atoms, 12 k-points, spin-polarised, light settings): 37 s to 6.0 min each on 4 vCPUs (AMD EPYC).", "r²SCAN+U+rVV10 relaxation, 5 runs (spin-polarised): from 29 s (37 atoms, 144 k-points, 2 steps) to 99 s (74 atoms, 80 k-points, 5 steps) on 16 vCPUs (AMD EPYC), summing to 4.8 min.", "r²SCAN+U+rVV10 single point with band energies, 2 runs (37 atoms, 160 k-points, spin-polarised): 35 s (bands at 19 k-points) and 73 s (bands at 93 k-points) on 16 vCPUs (AMD EPYC).", "Together these used 3.8 vCPU-hours."]}}